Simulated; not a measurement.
{"formula": "Ca4AsS2Br", "space_group": "I4/mmm", "property": "electric field gradients and quadrupole couplings", "method": {"name": "r²SCAN+rVV10", "program": "dft", "known_error": "In our tests on 74 crystals, 83 quadrupole couplings of various elements lay typically 10% from the measured ones, and within 25% four times in five, though small ones can be far off."}, "notes": ["The gradients are for atoms at rest. Vzz is the tensor's principal value of largest size. A coupling is the size of eQVzz/h, for the isotope's tabulated quadrupole moment Q (Stone, IAEA, INDC(NDS)-0833, 2021). A site's number counts its element's sites in the structure's order.", "The remaining notes are on the crystal's structure and ground state.", "The gap in r²SCAN+rVV10 is typically 20 to 30% too narrow, by our tests."], "caution": "Some of these results are doubtful; see the notes after them.", "structure": {"cell": {"a": 5.808, "c": 11.759}, "sites": [["Ca", "4c", 0, 0.5, 0], ["Ca", "4e", 0, 0, 0.2375], ["As", "2a", 0, 0, 0], ["S", "4d", 0, 0.5, 0.25], ["Br", "2b", 0, 0, 0.5]], "relaxed_in": "r²SCAN+rVV10", "starting_structure": "a calculated one from the Alexandria database"}, "values": {"sites": {"Ca1": {"Vzz_1e21_V_per_m2": -4.11, "asymmetry": 0.82, "isotope": "43Ca", "quadrupole_coupling_size_MHz": 4.05, "highest_NQR_line_MHz": 0.805}, "Ca2": {"Vzz_1e21_V_per_m2": 0.29, "asymmetry": 0.0, "isotope": "43Ca", "quadrupole_coupling_size_MHz": 0.288, "highest_NQR_line_MHz": 0.062}, "As": {"Vzz_1e21_V_per_m2": -4.41, "asymmetry": 0.0, "isotope": "75As", "quadrupole_coupling_size_MHz": 33.1, "highest_NQR_line_MHz": 16.6}, "S": {"Vzz_1e21_V_per_m2": 0.44, "asymmetry": 0.0, "isotope": "33S", "quadrupole_coupling_size_MHz": 0.741, "highest_NQR_line_MHz": 0.37}, "Br": {"Vzz_1e21_V_per_m2": 1.73, "asymmetry": 0.0, "Vzz_axis": "along c (towards a neighbouring Ca)", "isotope": "79Br", "quadrupole_coupling_size_MHz": 12.9, "highest_NQR_line_MHz": 6.46}}}, "ground_state": {"method": "r²SCAN+rVV10", "program": "dft", "energy_above_hull_meV_per_atom": 42, "magnetic_order": "none"}, "notes_on_the_results": {"notes": ["By Löwdin's projections, Br's p orbital along the axis of Vzz holds 1.80 electrons, and the two across it 1.80 each on average. These counts move charge from anions to cations, so they compare only between sites with like neighbours, and to about 0.03 electron. In our tests an imbalance of under 0.2 electron followed the gradient poorly.", "Where the asymmetry is near 1, Vzz's sign and axis say little."]}, "run_times": {"this_property": ["r²SCAN+rVV10 single point with electric field gradients (8 atoms, 200 k-points): 15 s on 4 vCPUs (Intel Xeon).", "r²SCAN+rVV10 single point (8 atoms, 200 k-points): 17 s on 4 vCPUs (Intel Xeon).", "Together these used 2.1 vCPU-minutes."]}}